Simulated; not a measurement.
{"formula": "C2H8Cl2CoN4S2", "space_group": "Cc", "property": "electric field gradients and quadrupole couplings", "method": {"name": "r²SCAN+rVV10", "program": "dft", "known_error": "In our tests on 74 crystals, none a known magnet or with a U, 83 quadrupole couplings lay typically 10% from the measured ones, but small ones can be far off, and in four salts with nearly degenerate d orbitals Fe's Mössbauer splittings were mostly 1.6 to 3 times too large."}, "notes": ["The gradients are for atoms at rest. Vzz is the tensor's principal value of largest size. A coupling is the size of eQVzz/h, for the isotope's tabulated quadrupole moment Q (Stone, IAEA, INDC(NDS)-0833, 2021). A site's number counts its element's sites in the structure's order.", "The gradients are those of the magnetic state, whose order, uneven filling of the orbitals or slight distortion can give a site a gradient or an asymmetry that the structure's symmetry forbids. Where it makes a site's atoms differ, the largest is given. An NQR line leaves out the hyperfine field of that order, which would split it.", "Our tests had no ²H, and no ¹⁴N in a molecule. Where water or a CH₃, NH₃ or NH₄ group turns, a measured coupling is an average, and can be far smaller.", "The remaining notes are on the crystal's structure and ground state.", "Without a U, the gap in r²SCAN+rVV10 of a compound with moments on an open d shell can be several times too narrow.", "r²SCAN+rVV10 can choose the wrong magnetic order, or give one to a crystal that really has none."], "caution": "Some of these results are doubtful; see the notes after them.", "values": {"sites": {"Co": {"Vzz_1e21_V_per_m2": 5.14, "asymmetry": 0.99, "isotope": "59Co", "quadrupole_coupling_size_MHz": 52.2, "highest_NQR_line_MHz": 10.0}, "C1": {"Vzz_1e21_V_per_m2": 2.98, "asymmetry": 0.2}, "C2": {"Vzz_1e21_V_per_m2": 3.07, "asymmetry": 0.2}, "N1": {"Vzz_1e21_V_per_m2": -7.18, "asymmetry": 0.34, "isotope": "14N", "quadrupole_coupling_size_MHz": 3.55, "highest_NQR_line_MHz": 2.97}, "N2": {"Vzz_1e21_V_per_m2": -7.73, "asymmetry": 0.31, "isotope": "14N", "quadrupole_coupling_size_MHz": 3.82, "highest_NQR_line_MHz": 3.16}, "N3": {"Vzz_1e21_V_per_m2": -7.17, "asymmetry": 0.34, "isotope": "14N", "quadrupole_coupling_size_MHz": 3.55, "highest_NQR_line_MHz": 2.96}, "N4": {"Vzz_1e21_V_per_m2": -7.47, "asymmetry": 0.32, "isotope": "14N", "quadrupole_coupling_size_MHz": 3.69, "highest_NQR_line_MHz": 3.06}, "H1": {"Vzz_1e21_V_per_m2": 3.58, "asymmetry": 0.16, "isotope": "2H", "quadrupole_coupling_size_MHz": 0.248, "highest_NQR_line_MHz": 0.196}, "H2": {"Vzz_1e21_V_per_m2": 3.43, "asymmetry": 0.17, "isotope": "2H", "quadrupole_coupling_size_MHz": 0.237, "highest_NQR_line_MHz": 0.188}, "H3": {"Vzz_1e21_V_per_m2": 3.49, "asymmetry": 0.17, "isotope": "2H", "quadrupole_coupling_size_MHz": 0.241, "highest_NQR_line_MHz": 0.191}, "H4": {"Vzz_1e21_V_per_m2": 3.4, "asymmetry": 0.17, "isotope": "2H", "quadrupole_coupling_size_MHz": 0.235, "highest_NQR_line_MHz": 0.186}, "H5": {"Vzz_1e21_V_per_m2": 3.41, "asymmetry": 0.19, "isotope": "2H", "quadrupole_coupling_size_MHz": 0.236, "highest_NQR_line_MHz": 0.188}, "H6": {"Vzz_1e21_V_per_m2": 3.42, "asymmetry": 0.17, "isotope": "2H", "quadrupole_coupling_size_MHz": 0.236, "highest_NQR_line_MHz": 0.187}, "H7": {"Vzz_1e21_V_per_m2": 3.28, "asymmetry": 0.19, "isotope": "2H", "quadrupole_coupling_size_MHz": 0.227, "highest_NQR_line_MHz": 0.181}, "H8": {"Vzz_1e21_V_per_m2": 3.46, "asymmetry": 0.18, "isotope": "2H", "quadrupole_coupling_size_MHz": 0.239, "highest_NQR_line_MHz": 0.19}, "S1": {"Vzz_1e21_V_per_m2": 20.9, "asymmetry": 0.22, "isotope": "33S", "quadrupole_coupling_size_MHz": 35.1, "highest_NQR_line_MHz": 17.7}, "S2": {"Vzz_1e21_V_per_m2": 21.2, "asymmetry": 0.21, "isotope": "33S", "quadrupole_coupling_size_MHz": 35.5, "highest_NQR_line_MHz": 17.9}, "Cl1": {"Vzz_1e21_V_per_m2": 7.33, "asymmetry": 0.16, "Vzz_axis": "towards a neighbouring Co", "isotope": "35Cl", "quadrupole_coupling_size_MHz": 14.5, "highest_NQR_line_MHz": 7.27}, "Cl2": {"Vzz_1e21_V_per_m2": 8.16, "asymmetry": 0.49, "Vzz_axis": "towards a neighbouring Co", "isotope": "35Cl", "quadrupole_coupling_size_MHz": 16.1, "highest_NQR_line_MHz": 8.38}}}, "structure": {"cell": {"a": 8.205, "b": 11.167, "c": 10.724, "beta": 103.46}, "sites": [["Co", "4a", -0.0094, 0.1798, -0.0009], ["C", "4a", 0.1113, 0.2453, 0.526], ["C", "4a", 0.3364, 0.0359, 0.0796], ["N", "4a", 0.0027, 0.1868, 0.577], ["N", "4a", 0.0672, 0.2793, 0.404], ["N", "4a", 0.288, -0.0018, 0.458], ["N", "4a", 0.4937, 0.0166, 0.1427], ["H", "4a", 0.0337, 0.1593, 0.6692], ["H", "4a", 0.0387, 0.4439, 0.7288], ["H", "4a", 0.0752, 0.4748, 0.0994], ["H", "4a", 0.1655, 0.0053, 0.9118], ["H", "4a", 0.1481, 0.3279, 0.3659], ["H", "4a", 0.3677, 0.044, 0.4159], ["H", "4a", 0.3834, 0.3289, 0.0265], ["H", "4a", 0.4524, 0.2396, 0.8482], ["S", "4a", 0.1988, 0.1021, 0.1577], ["S", "4a", 0.3058, 0.2798, 0.6209], ["Cl", "4a", 0.1083, 0.3378, 0.9208], ["Cl", "4a", 0.3841, 0.4392, 0.331]], "relaxed_in": "r²SCAN+rVV10", "starting_structure": "a calculated one from the Materials Cloud three-dimensional crystals database, as copied in the data set Massive Atomic Diversity"}, "ground_state": {"method": "r²SCAN+rVV10", "program": "dft", "energy_above_hull_meV_per_atom": 115, "magnetic_order": "ferromagnetic", "kind_of_order_is_decided_in_this_method": false}, "notes_on_the_results": {"notes": ["By Löwdin's projections, Cl1's p orbital along the axis of Vzz holds 1.79 electrons, and the two across it 1.91 each on average; Cl2's p orbital along the axis of Vzz holds 1.79 electrons, and the two across it 1.92 each on average. These counts move charge from anions to cations, so they compare only between sites with like neighbours, and to about 0.03 electron. In our tests an imbalance of under 0.2 electron followed the gradient poorly.", "Where the asymmetry is near 1, Vzz's sign and axis say little.", "The remaining notes are on the crystal's structure and ground state.", "The magnetic order is undecided, since the lowest states are too close to rank with confidence.", "The gap depends on the order: in r²SCAN+rVV10 and on the same k-points, another state, with opposed spins and no net moment, has a gap that is 0.09 eV wider."]}, "run_times": {"this_property": ["r²SCAN+rVV10 single point with electric field gradients (38 atoms, 96 k-points, spin-polarised): 91 s on 16 vCPUs (Intel Xeon).", "r²SCAN+rVV10 single point (38 atoms, 96 k-points, spin-polarised): 91 s on 16 vCPUs (AMD EPYC).", "Together these used 49 vCPU-minutes."]}}